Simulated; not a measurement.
{"property": "XPS core-level shifts at a defect", "host": "wurtzite AlN", "formula": "AlN", "space_group": "P6_3mc", "defect": "Hf on a site of Al next to Mg on a site of Al", "symbol": "Hf_Al–Mg_Al(0)", "charge": 0, "series": ["Core-level shifts of Mg in wurtzite AlN", "Core-level shifts of Hf in wurtzite AlN", "Core-level shifts of the host's atoms around a guest on a site of Al next to Mg on a site of Al in wurtzite AlN"], "method": "Every value is calculated by DFT, and not measured, in the plane-wave PAW program VASP 6.6.1. The cell has 160 sites, on a lattice from r²SCAN in our DFT code, with one mean-value k-point, a cutoff of 410 eV and the PAW files Al_GW, Hf_sv_GW, Mg_GW and N. The start is the lowest state of this charge in an earlier search of many sites, shapes and spins, in r²SCAN and HSE06. Its relaxation is in the meta-GGA r²SCAN, as a closed shell. That state's bonds, charges and core levels are used to choose at most three atoms, within 5.5 Å of the defect. On that structure, r²SCAN, the screened hybrid HSE06 and the GGA PBEsol give each one's binding energy as the difference of two total energies (ΔSCF), without and with a whole core hole. Its electron leaves the cell, the valence electrons relax, and the atoms and the other core electrons are held. The hole has no spin, and there is no spin–orbit coupling. Such an energy holds a constant of the PAW file, so only its shift is given, from a reference in the same supercell. Our own code aligns each cell with the perfect one by its far atoms' core levels, and takes out the potential of a charged defect's images, as Kumagai and Oba's point charges (Phys. Rev. B 89, 195205) in the crystal's calculated static permittivity. Bader charges are from critic2, with the smooth valence density summed in the whole density's basins, so they can differ from all-electron ones. The warm-ups start from neutral atoms' density, which in a charged cell draws a harmless warning from VASP's mixer (BRMIX).", "definitions": "A positive shift is to a higher binding energy. It's that between two peaks of one sample, with one Fermi level, in the limit of few defects. A defect that moves the Fermi level also moves all the peaks together, which isn't counted. A charged defect's own potential is counted, with no screening by free carriers or by a nearby defect of the other sign. The initial-state part is from the Kohn–Sham core level in the ground state, and the screening part is the rest, which is negative where the electrons screen the hole better than at the reference. The final state is the one that an SCF with a closed shell reached, and there are no satellites, widths or intensities. Few atoms lie beside a dilute defect, so a shift doesn't show that its peak could be seen. A small v is a vacancy.", "lab_check": "This method missed its lab check, whose mark was a mean miss of 25%. On 36 shifts of a host's atom with one or two known bonds changed, r²SCAN's mean miss was 0.63 eV, or 56% of the measured shifts' mean size (59% in HSE06 and 52% in PBEsol). Of the 34 that were measured at 0.3 eV or more, it gave 33 the right sign and 1 almost no shift, but it gave the smaller shift of Si–H in silicon the wrong sign. All are lines of O, C, Si, Ge or As, so no metal's line was checked, and none was measured at a lone defect in a bulk crystal. They are of the same bond at a surface, at an interface or in a film, where its strain, screening and charge differ. Our shift was too large in 13 of the 14 where our defect was charged (mostly O–H), and too small in 15 of the 22 where it was neutral. On 6 shifts between two forms of a guest, mostly in heavily doped or implanted samples, r²SCAN's mean miss was 2.55 eV (89%), with every sign right. Most of that miss is from two shifts in SiO₂ between forms of opposite charge, which it made about 2.5 times too large.", "known_error": "In our tests in r²SCAN, a cell about twice as large moved 35 shifts at 16 charged defects by a mean 0.02 eV (1.5% of their mean size) and at most 0.08, and 12 shifts at 6 neutral ones by a mean 0.04 eV (6%) and at most 0.15, at a deep defect in silicon. A cutoff of 600 eV with harder PAW files for the light elements moved 20 shifts by a mean 0.01 eV (0.7%). Like atoms' core levels in the perfect cells differ by up to 0.04 eV, and mostly by under 0.01, so a shift of under 0.1 eV means little. Searching 61 defects again, with three times the random moves, found a lower state at 7 of their 183 stable charges (4%).", "notes": ["In our test on one pair of gas molecules, the frozen core of this PAW file for Mg made the Mg 2p shift 13% larger than all-electron ΔSCF's in PySCF.", "In our tests on a few gas molecules, this PAW file for Hf, with its frozen core, made Hf 4f shifts from the HfO₂ molecule's line about 0.3 eV (19%) larger than all-electron ΔSCF's in PySCF."], "lines": [{"line": "Mg 2p", "atom": "Mg1", "which": "the defect's own Mg", "neighbours_in_r²SCAN": "4 N at 1.99 to 2.07 Å", "Bader_charge_in_r²SCAN_e": 1.61, "against": "the line of Mg_Al(-1) in the same crystal", "shift_eV": {"r²SCAN": 0.59, "HSE06": 0.59, "PBEsol": 0.57}, "agreement_between_methods": "The three methods agree on the sign. They span 0.02 eV, or 3% of their mean size.", "parts_in_r²SCAN_eV": {"initial_state": 0.61, "screening": -0.02}, "alignment_and_images_included_in_r²SCAN_eV": 0.48, "reference_sites_in_r²SCAN": [{"neighbours": "4 N at 2.02 to 2.05 Å", "Bader_charge_e": 1.61}]}, {"line": "Hf 4f", "atom": "Hf2", "which": "the defect's own Hf", "neighbours_in_r²SCAN": "5 N at 1.98 to 2.92 Å", "Bader_charge_in_r²SCAN_e": 2.22, "against": "the line of Hf_Al(+1) in the same crystal", "shift_eV": {"r²SCAN": -0.65, "HSE06": -0.66, "PBEsol": -0.64}, "agreement_between_methods": "The three methods agree on the sign. They span 0.02 eV, or 3% of their mean size.", "parts_in_r²SCAN_eV": {"initial_state": -0.65, "screening": 0.0}, "alignment_and_images_included_in_r²SCAN_eV": -0.44, "reference_sites_in_r²SCAN": [{"neighbours": "5 N at 2.02 to 2.92 Å", "Bader_charge_e": 2.23}]}, {"line": "N 1s", "atom": "N3", "which": "the N whose bonds the defect changes most, or one of several such, which is on or near a site of its own, 2.0 Å from the nearest part of the defect", "neighbours_in_r²SCAN": "2 Al at 1.86 Å, 1 Hf at 1.98 Å and 1 Mg at 2.07 Å", "Bader_charge_in_r²SCAN_e": -2.11, "against": "the line of N in the perfect crystal", "shift_eV": {"r²SCAN": -0.36, "HSE06": -0.35, "PBEsol": -0.33}, "agreement_between_methods": "The three methods agree on the sign. They span 0.03 eV, or 9% of their mean size.", "parts_in_r²SCAN_eV": {"initial_state": -0.13, "screening": -0.23}, "alignment_and_images_included_in_r²SCAN_eV": 0.05, "reference_sites_in_r²SCAN": [{"neighbours": "4 Al at 1.89 to 1.90 Å", "Bader_charge_e": -2.4}]}], "structure_in_r²SCAN": {"shape": "One Mg lies on a 4-fold site of Al, with 4 N at 1.99 to 2.07 Å. One Hf lies on a 4-fold site of Al, with 5 N at 1.98 to 2.92 Å. Those two atoms are 3.10 Å apart.", "largest_force_eV_per_Å": 0.02, "triplet_above_the_closed_shell_at_this_structure_and_k_point_eV": 5.21, "nearest_and_most_shifted_atoms": {"columns": "atom, x, y and z (Å from the defect's middle), Bader charge (e), and initial-state shift (eV; Al 2p, Hf 4f, Mg 2p and N 1s) from its own site in the perfect crystal, or for one of the defect's own atoms from its reference", "rows": ["Mg1 0.807 0.468 -1.236 +1.61 +0.61", "Hf2 -0.807 -0.468 1.236 +2.22 -0.65", "N3 0.874 0.506 0.832 -2.11 -0.13", "N4 2.438 -0.539 -1.783 -2.37 -0.80", "N5 0.759 2.388 -1.783 -2.37 -0.78", "N6 -2.495 0.528 0.698 -2.19 +0.27", "N7 -0.792 -2.431 0.696 -2.20 +0.26", "N8 -0.912 -0.528 -1.680 -2.36 -0.20", "N9 -0.807 -0.466 3.300 -2.20 +0.47", "N10 0.752 0.436 -4.182 -2.40 +0.07", "Al11 0.757 2.262 -3.631 +2.40 -0.23", "Al12 2.334 -0.477 -3.631 +2.40 -0.24", "Al13 -0.811 -0.468 -3.587 +2.40 +0.08", "Al14 3.877 0.422 -1.159 +2.40 -0.30", "Al15 -2.413 0.458 -1.213 +2.40 -0.07", "Al16 -0.813 -2.324 -1.214 +2.40 -0.06", "Al17 2.310 3.155 -1.155 +2.40 -0.28"]}, "references": {"Hf_Al(+1)": "One Hf lies on a 4-fold site of Al, with 5 N at 2.02 to 2.92 Å.", "Mg_Al(-1)": "One Mg lies on a 4-fold site of Al, with 4 N at 2.02 to 2.05 Å."}, "primitive_cell_Å": ["3.1071 0.0000 0.0000", "-1.5536 2.6908 0.0000", "0.0000 0.0000 4.9789"], "supercell_matrix": [[-4, 0, 0], [1, -2, 2], [2, 5, 0]], "nearest_image_Å": 12.4}, "run_times": ["r²SCAN relaxation in VASP, with core levels and a triplet's single point, 3 runs (160 atoms): 474 to 933 s each on 16 vCPUs (AMD EPYC, Intel Xeon).", "r²SCAN relaxation of the perfect cell in VASP, with core levels (160 atoms): 205 s on 16 vCPUs (AMD EPYC).", "r²SCAN single point in VASP, and its Bader charges in critic2, 4 runs (160 atoms): 177 to 282 s each on 16 vCPUs (AMD EPYC, Intel Xeon).", "r²SCAN single points without a core hole and with each, in VASP, from a semilocal warm-up, 4 runs (160 atoms): 305 to 1,331 s each on 16 vCPUs (AMD EPYC, Intel Xeon).", "HSE06 single point without a core hole, in VASP, from a semilocal warm-up, 4 runs (160 atoms): 527 to 705 s each on 16 vCPUs (AMD EPYC, Intel Xeon).", "HSE06 single point with a core hole, in VASP, from a semilocal warm-up, 6 runs (160 atoms): 400 to 757 s each on 16 vCPUs (AMD EPYC).", "PBEsol single points without a core hole and with each, in VASP, from a semilocal warm-up, 4 runs (160 atoms): 100 to 451 s each on 16 vCPUs (AMD EPYC, Intel Xeon).", "PBEsol single point without a core hole, in VASP, from a semilocal warm-up (160 atoms): 59 s on 16 vCPUs (Intel Xeon)."]}